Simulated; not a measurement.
{"molecule": "PtCpMe3", "what": "How (cyclopentadienyl)trimethylplatinum ionises, takes up an electron and breaks into ions, in the gas", "formula": "C8H14Pt", "ligands": {"Cp": "cyclopentadienyl", "Me": "methyl"}, "about": "Each species is calculated as one molecule in vacuum, in its lowest form found. Molecules are chosen to fill series, and some have never been made.", "series": ["The ions of MCpMe3, in the gas", "The ions of PtMe3X, in the gas", "Ions by the loss of Cp from MCpMe3, in the gas", "Ions by the loss of X from PtMe3X, in the gas", "Ions by the loss of Me from MCpMe3, in the gas", "Ions by the loss of Me from PtMe3X, in the gas"], "method": {"program": "PySCF 2.15.1, with density fitting. Our own code converges most of its orbitals, by direct minimisation, moves the atoms, and does some of its sums in a faster order.", "structures": "Relaxed in ωB97X-D3(BJ) and def2-TZVP (def2-SVP on C and H past 12 atoms), with core potentials beyond Kr, and with diffuse s and p functions for an anion. Differences of its forces gave the harmonic vibrations. Hirshfeld's charges and spins rest on spherical, spin-restricted Hartree–Fock atoms in their ground configurations, with fractional fillings.", "search": "A neutral's shapes, conformers and spins were searched with the learned potential OrbMol-v2, and then with DFT. Each ion was relaxed in its likely spins, first in def2-SVP, from the neutral's structure, from forms that the potential proposed and, with up to 8 atoms, from stretched and bent ones. It's the lowest form that any start reached, even if its bonds changed. Other isomers weren't searched for, and may lie lower.", "energies": "Differences of single points on those structures, with all electrons and scalar relativity (X2C), in x2c-TZVPPall with diffuse s, p and d functions (on H, x2c-TZVPall with a diffuse s). Each electronic state is the lowest found in ωB97X-D3(BJ), and the other methods start from it. Open shells are unrestricted, and so is a singlet where that was found to lower it. The main method is ωB97M-V, whose VV10 term is added after convergence, and B2GP-PLYP is a double hybrid. Each species has the spin that is lowest in ωB97M-V, unless all three other functionals put another lower. PBE0, and r²SCAN more so, tend to spread a hole or an extra electron too widely, which makes such ions too stable. An anion counts only if it holds its electron, in ωB97M-V and at its own structure, since the energy of one that doesn't depends on the basis.", "shared_terms": "Every method's value includes the same spin–orbit shift, from two-component X2C with Boettger's screening, in a split-valence basis, with 30% exact and 70% non-collinear Slater exchange, whose spin part is scaled where a transition metal's spin would otherwise change. In tests that scaling itself lowered a state by up to 0.14 eV (2% of an ionisation energy), and which states had it isn't recorded. The shift can also miss much of a degenerate level's lowering, which matters most in small radicals of heavy metals. Adiabatic values and thresholds are for 0 K, with the same unscaled zero-point energies. Vertical ones have none. An affinity is positive where the anion lies below the neutral.", "neutrals_whose_search_was_refined_in_PBE0-D3(BJ)_in_dft": ["PtCpMe3", "PtMe3", "Cp", "PtCpMe2", "CH3"]}, "checks_against_measurements": ["On 24 measured vertical ionisation energies of transition metals' compounds (d⁰ and d¹⁰ halides and oxides, metallocenes and two carbonyls), ωB97M-V is off by a mean of 0.22 eV (2.3%), which passes the limit of 5% that was set beforehand, as do its trends. It had no case like this one, so this counts as unchecked.", "On 23 measured adiabatic ionisation energies of transition metals' compounds (small oxides, carbonyls, Cp compounds and three monofluorides), ωB97M-V is off by a mean of 0.22 eV (2.9%), which passes the limit of 5% that was set beforehand, as do its trends. It had no case like this one, so this counts as unchecked.", "On 36 measured adiabatic electron affinities of transition metals' compounds (mostly oxides and carbonyls, with only two halides), ωB97M-V is off by a mean of 0.20 eV (9.8%), which passes the limit of 12% that was set beforehand, as do its trends. It had no case like this one, so this counts as unchecked.", "On 14 measured vertical detachment energies (two thirds of them of metal halides' closed-shell anions), ωB97M-V is off by a mean of 0.13 eV (2.7%), but that is too few to judge. It gave no value for 1 more. Its mean signed error is -2.0%, and its largest is 0.22 eV. Its differences between related molecules are 17% off, and 5 of the 5 that are clearly not zero have the right sign. The other methods' mean errors are PBE0-D3(BJ) 11.1% on 14, r²SCAN-D4 15.0% on 14, B2GP-PLYP-D3(BJ) 5.4% on 14, CCSD(T) 1.2% on 14.", "On 16 measured thresholds of dissociative ionisation (of halomethanes, three hydrides and three carbonyls), ωB97M-V is off by a mean of 0.25 eV (2.1%), which passes the limit of 3% that was set beforehand, as do its trends. It had no case like this one, so this counts as unchecked.", "Vertical affinities and the other thresholds have no check of their own."], "check_of_the_search": "120 of these molecules, of up to 25 atoms, were drawn at random and calculated again from other starts, with twice the search. Of 63 main-group ones, 59 kept their ionisation energies and adiabatic affinity within 0.05 eV (about 0.5% of an ionisation energy), and in 1 a value changed by over 0.2 eV or only one search found the ion. Of 57 with a transition metal, 54 kept their ionisation energies and adiabatic affinity within 0.05 eV (about 0.5% of an ionisation energy), and in none a value changed by over 0.2 eV or only one search found the ion.", "check_in_a_second_code": "Psi4 1.11 repeated ωB97M-V's single points for 56 small molecules drawn at random, from its own first guess and with no search for the electronic state. Of 99 adiabatic ionisation energies and affinities, 88 agree within 0.02 eV (about 0.2% of an ionisation energy, or 1% of an affinity), and 9 differ by over 0.1 eV. In 8 of those Psi4's total energies are the higher, as they would be if it stopped in a higher state. The median difference is 0.3 meV. ", "ionisation": {"vertical_ionisation_energy": {"eV": {"ωB97M-V": 8.02, "PBE0-D3(BJ)": 7.86, "r²SCAN-D4": 7.73, "B2GP-PLYP-D3(BJ)": 7.96}, "agreement": "They agree on its sign, and span 0.29 eV (4% of ωB97M-V's).", "of_which_eV": {"spin–orbit": -0.04}}, "adiabatic_ionisation_energy": {"eV": {"ωB97M-V": 7.72, "PBE0-D3(BJ)": 7.57, "r²SCAN-D4": 7.45, "B2GP-PLYP-D3(BJ)": 7.63}, "agreement": "They agree on its sign, and span 0.27 eV (3% of ωB97M-V's).", "of_which_eV": {"zero-point": 0.0, "spin–orbit": -0.03}}, "the_ion's_relaxation_from_the_neutral's_structure_in_ωB97M-V_eV": -0.31, "the_orbital_that_is_emptied_in_ωB97M-V": {"percent_on": {"C 2p": 69, "Pt 5d": 24}, "rms_radius_Å": 2.1, "without_that_electron_it_is_a": "doublet"}}, "attachment": {"adiabatic_electron_affinity": {"the_ion_is": "rearranged", "eV": {"ωB97M-V": 0.3, "PBE0-D3(BJ)": 0.31, "r²SCAN-D4": 0.42, "B2GP-PLYP-D3(BJ)": 0.17}, "agreement": "They agree on its sign, and span 0.25 eV (83% of ωB97M-V's).", "of_which_eV": {"zero-point": 0.16, "spin–orbit": 0.0}}, "anion's_vertical_detachment_energy": {"the_ion_is": "rearranged", "eV": {"ωB97M-V": 2.92, "PBE0-D3(BJ)": 2.7, "r²SCAN-D4": 2.52, "B2GP-PLYP-D3(BJ)": 2.64}, "agreement": "They agree on its sign, and span 0.40 eV (14% of ωB97M-V's).", "of_which_eV": {"spin–orbit": -0.06}}, "the_extra_electron's_orbital_in_the_relaxed_anion_in_ωB97M-V": {"percent_on": {"C 2p": 50, "Pt 5d": 38, "C 2s": 5}, "rms_radius_Å": 2.0, "without_that_electron_it_is_a": "singlet"}, "notes": ["At the neutral's structure, PtCpMe3⁻ isn't bound in these calculations, so no vertical affinity is given.", "PtCpMe3⁻ has 3 stretched or broken Pt–C bonds (2.99, 3.72, 3.75 Å).", "A spectrum is unlikely to show the adiabatic value, since that form is so unlike the neutral, and a barrier may lie between them."]}, "breaking": {"a_threshold_is": "The least energy that an electron has to bring, for two parts at rest in their lowest forms. An ion can appear later than that, since no barrier or rate of breaking is calculated, and attachment happens only at the molecule's resonances, which aren't calculated either. A negative threshold means that the step gives out energy. To break a bond into neutrals or an ion pair, an electron usually has to excite the molecule first, which can take several eV more than the energy given. Only the breaks that are listed were calculated, and another, such as one within a ligand or the loss of H2 or HX, may need less.", "breaks": [{"parts": [{"species": "PtMe3", "name": "trimethylplatinum", "spins": {"PtMe3": "doublet", "PtMe3⁺": "singlet", "PtMe3⁻": "singlet"}, "in_ωB97M-V_eV": {"adiabatic ionisation energy": 6.58, "adiabatic electron affinity": 2.0}}, {"species": "Cp", "name": "cyclopentadienyl radical", "spins": {"Cp": "doublet", "Cp⁺": "triplet", "Cp⁻": "singlet"}, "in_ωB97M-V_eV": {"adiabatic ionisation energy": 8.32, "adiabatic electron affinity": 1.78}}], "thresholds": [{"bond dissociation energy at 0 K": "PtCpMe3 → PtMe3 + Cp", "eV": {"ωB97M-V": 3.25, "PBE0-D3(BJ)": 3.14, "r²SCAN-D4": 3.0, "B2GP-PLYP-D3(BJ)": 3.48}, "agreement": "They agree on its sign, and span 0.48 eV (15% of ωB97M-V's).", "of_which_eV": {"zero-point": -0.27, "spin–orbit": 0.06}}, {"dissociative ionisation": "e⁻ + PtCpMe3 → PtMe3⁺ + Cp + 2 e⁻", "eV": {"ωB97M-V": 9.83, "PBE0-D3(BJ)": 9.65, "r²SCAN-D4": 9.51, "B2GP-PLYP-D3(BJ)": 9.89}, "agreement": "They agree on its sign, and span 0.38 eV (4% of ωB97M-V's).", "of_which_eV": {"zero-point": -0.19, "spin–orbit": 0.08}, "dissociation_energy_of_PtCpMe3⁺_into_these_in_ωB97M-V_eV": 2.11}, {"dissociative ionisation": "e⁻ + PtCpMe3 → PtMe3 + Cp⁺ + 2 e⁻", "eV": {"ωB97M-V": 11.56, "PBE0-D3(BJ)": 11.39, "r²SCAN-D4": 11.2, "B2GP-PLYP-D3(BJ)": 11.66}, "agreement": "They agree on its sign, and span 0.46 eV (4% of ωB97M-V's).", "of_which_eV": {"zero-point": -0.2, "spin–orbit": 0.06}, "dissociation_energy_of_PtCpMe3⁺_into_these_in_ωB97M-V_eV": 3.84}, {"dissociative attachment": "e⁻ + PtCpMe3 → PtMe3⁻ + Cp", "eV": {"ωB97M-V": 1.25, "PBE0-D3(BJ)": 1.29, "r²SCAN-D4": 1.25, "B2GP-PLYP-D3(BJ)": 1.51}, "agreement": "They agree on its sign, and span 0.26 eV (21% of ωB97M-V's).", "of_which_eV": {"zero-point": -0.34, "spin–orbit": 0.1}, "dissociation_energy_of_PtCpMe3⁻_into_these_in_ωB97M-V_eV": 1.55}, {"dissociative attachment": "e⁻ + PtCpMe3 → PtMe3 + Cp⁻", "eV": {"ωB97M-V": 1.46, "PBE0-D3(BJ)": 1.41, "r²SCAN-D4": 1.31, "B2GP-PLYP-D3(BJ)": 1.64}, "agreement": "They agree on its sign, and span 0.33 eV (23% of ωB97M-V's).", "of_which_eV": {"zero-point": -0.27, "spin–orbit": 0.06}, "dissociation_energy_of_PtCpMe3⁻_into_these_in_ωB97M-V_eV": 1.77}, {"ion pair": "e⁻ + PtCpMe3 → PtMe3⁺ + Cp⁻ + e⁻", "eV": {"ωB97M-V": 8.05, "PBE0-D3(BJ)": 7.92, "r²SCAN-D4": 7.82, "B2GP-PLYP-D3(BJ)": 8.05}, "agreement": "They agree on its sign, and span 0.23 eV (3% of ωB97M-V's).", "of_which_eV": {"zero-point": -0.19, "spin–orbit": 0.08}}]}, {"parts": [{"species": "PtCpMe2", "name": "(cyclopentadienyl)dimethylplatinum", "spins": {"PtCpMe2": "doublet", "PtCpMe2⁺": "singlet", "PtCpMe2⁻": "singlet"}, "in_ωB97M-V_eV": {"adiabatic ionisation energy": 6.99, "adiabatic electron affinity": 1.61}}, {"species": "CH3", "name": "methyl radical", "spins": {"CH3": "doublet", "CH3⁺": "singlet", "CH3⁻": "singlet"}, "in_ωB97M-V_eV": {"adiabatic ionisation energy": 9.74, "adiabatic electron affinity": 0.05}}], "thresholds": [{"bond dissociation energy at 0 K": "PtCpMe3 → PtCpMe2 + CH3", "eV": {"ωB97M-V": 2.21, "PBE0-D3(BJ)": 2.17, "r²SCAN-D4": 2.06, "B2GP-PLYP-D3(BJ)": 2.31}, "agreement": "They agree on its sign, and span 0.25 eV (11% of ωB97M-V's).", "of_which_eV": {"zero-point": -0.25, "spin–orbit": 0.0}}, {"dissociative ionisation": "e⁻ + PtCpMe3 → PtCpMe2⁺ + CH3 + 2 e⁻", "eV": {"ωB97M-V": 9.2, "PBE0-D3(BJ)": 9.08, "r²SCAN-D4": 8.95, "B2GP-PLYP-D3(BJ)": 9.12}, "agreement": "They agree on its sign, and span 0.25 eV (3% of ωB97M-V's).", "of_which_eV": {"zero-point": -0.2, "spin–orbit": -0.03}, "dissociation_energy_of_PtCpMe3⁺_into_these_in_ωB97M-V_eV": 1.48}, {"dissociative ionisation": "e⁻ + PtCpMe3 → PtCpMe2 + CH3⁺ + 2 e⁻", "eV": {"ωB97M-V": 11.94, "PBE0-D3(BJ)": 12.16, "r²SCAN-D4": 12.21, "B2GP-PLYP-D3(BJ)": 12.08}, "agreement": "They agree on its sign, and span 0.27 eV (2% of ωB97M-V's).", "of_which_eV": {"zero-point": -0.21, "spin–orbit": 0.0}, "dissociation_energy_of_PtCpMe3⁺_into_these_in_ωB97M-V_eV": 4.22}, {"dissociative attachment": "e⁻ + PtCpMe3 → PtCpMe2⁻ + CH3", "eV": {"ωB97M-V": 0.6, "PBE0-D3(BJ)": 0.63, "r²SCAN-D4": 0.52, "B2GP-PLYP-D3(BJ)": 0.64}, "agreement": "They agree on its sign, and span 0.12 eV (20% of ωB97M-V's).", "of_which_eV": {"zero-point": -0.32, "spin–orbit": 0.05}, "dissociation_energy_of_PtCpMe3⁻_into_these_in_ωB97M-V_eV": 0.91}, {"dissociative attachment": "e⁻ + PtCpMe3 → PtCpMe2 + CH3⁻", "eV": {"ωB97M-V": 2.16, "PBE0-D3(BJ)": 2.24, "r²SCAN-D4": 2.19, "B2GP-PLYP-D3(BJ)": 2.36}, "agreement": "They agree on its sign, and span 0.20 eV (9% of ωB97M-V's).", "of_which_eV": {"zero-point": -0.28, "spin–orbit": 0.0}, "dissociation_energy_of_PtCpMe3⁻_into_these_in_ωB97M-V_eV": 2.46}, {"ion pair": "e⁻ + PtCpMe3 → PtCpMe2⁺ + CH3⁻ + e⁻", "eV": {"ωB97M-V": 9.15, "PBE0-D3(BJ)": 9.15, "r²SCAN-D4": 9.08, "B2GP-PLYP-D3(BJ)": 9.17}, "agreement": "They agree on its sign, and span 0.09 eV (1% of ωB97M-V's).", "of_which_eV": {"zero-point": -0.23, "spin–orbit": -0.03}}]}], "notes": ["In ωB97M-V the lowest dissociative ionisation here is e⁻ + PtCpMe3 → PtCpMe2⁺ + CH3 + 2 e⁻, at 9.20 eV. It's the lowest in the other methods too.", "In ωB97M-V the lowest dissociative attachment here is e⁻ + PtCpMe3 → PtCpMe2⁻ + CH3, at 0.60 eV. It's the lowest in the other methods too."]}, "structures": [{"species": "PtCpMe3", "spin": "singlet", "in_ωB97X-D3(BJ)": {"parts": [{"part": "Pt", "count": 1, "Hirshfeld_charge_e": 0.49}, {"part": "Cp", "count": 1, "distances_Å": {"Pt–C": [2.319, 2.325, 2.326, 2.327, 2.328]}, "Hirshfeld_charge_e": -0.1}, {"part": "Me", "count": 3, "distances_Å": {"Pt–C": 2.047}, "Hirshfeld_charge_e": -0.13}], "angles_degrees": {"C–Pt–C": [86], "C–Pt–Cp": [128]}, "zero_point_energy_eV": 5.341, "atoms_Å": "Pt 0.000 0.000 0.000; C -1.296 0.308 1.908; C -2.119 -0.283 0.914; C -2.226 0.650 -0.178; C -1.467 1.800 0.159; C -0.870 1.593 1.444; H -1.012 -0.153 2.854; H -2.602 -1.257 0.975; H -2.805 0.507 -1.089; H -1.339 2.684 -0.466; H -0.255 2.305 1.992; C 1.399 0.910 -1.185; H 2.189 0.217 -1.504; H 1.863 1.738 -0.627; H 0.906 1.313 -2.084; C 0.079 -1.534 -1.357; H -0.435 -2.416 -0.944; H -0.430 -1.225 -2.284; H 1.111 -1.817 -1.604; C 1.576 -0.930 0.915; H 2.371 -1.201 0.207; H 2.000 -0.258 1.678; H 1.216 -1.849 1.405"}}, {"species": "PtCpMe3⁺", "spin": "doublet", "⟨S²⟩_in_ωB97M-V": 0.76, "starts_relaxed": {"by the learned potential": 32, "by DFT": 3}, "in_ωB97X-D3(BJ)": {"parts": [{"part": "Pt", "count": 1, "Hirshfeld_charge_e": 0.58, "Hirshfeld_spin": 0.31}, {"part": "Cp", "count": 1, "distances_Å": {"Pt–C": [2.309, 2.31, 2.343, 2.348, 2.367]}, "Hirshfeld_charge_e": 0.36, "Hirshfeld_spin": 0.51}, {"part": "Me", "count": 1, "distances_Å": {"Pt–C": 2.082}, "Hirshfeld_charge_e": 0.05, "Hirshfeld_spin": 0.05}, {"part": "Me", "count": 2, "distances_Å": {"Pt–C": 2.037}, "Hirshfeld_charge_e": 0.0, "Hirshfeld_spin": 0.07}], "angles_degrees": {"C–Pt–C": [83, 92], "C–Pt–Cp": [118, 131]}, "zero_point_energy_eV": 5.338, "atoms_Å": "Pt 0.000 0.000 0.000; C -0.875 1.893 0.991; C -1.087 0.841 1.898; C -1.990 -0.096 1.279; C -2.315 0.388 -0.036; C -1.643 1.609 -0.221; H -0.264 2.780 1.161; H -0.664 0.754 2.899; H -2.356 -1.022 1.728; H -2.980 -0.100 -0.750; H -1.696 2.249 -1.102; C 1.306 1.131 -1.161; H 2.158 0.530 -1.491; H 1.646 1.960 -0.529; H 0.734 1.490 -2.025; C 0.163 -1.311 -1.550; H -0.272 -2.240 -1.139; H -0.438 -0.972 -2.406; H 1.198 -1.491 -1.862; C 1.721 -0.679 0.850; H 2.464 -1.014 0.116; H 2.155 0.090 1.504; H 1.384 -1.536 1.461"}}, {"species": "PtCpMe3⁻", "spin": "doublet", "⟨S²⟩_in_ωB97M-V": 0.75, "starts_relaxed": {"by the learned potential": 28, "by DFT": 3}, "in_ωB97X-D3(BJ)": {"parts": [{"part": "Pt", "count": 1, "Hirshfeld_charge_e": 0.35, "Hirshfeld_spin": 0.56}, {"part": "Cp", "count": 1, "distances_Å": {"Pt–C": [2.264, 2.932, 2.994, 3.721, 3.749]}, "Hirshfeld_charge_e": -0.63, "Hirshfeld_spin": 0.03}, {"part": "Me", "count": 1, "distances_Å": {"Pt–C": 2.066}, "Hirshfeld_charge_e": -0.21, "Hirshfeld_spin": 0.21}, {"part": "Me", "count": 1, "distances_Å": {"Pt–C": 2.062}, "Hirshfeld_charge_e": -0.29, "Hirshfeld_spin": 0.01}, {"part": "Me", "count": 1, "distances_Å": {"Pt–C": 2.077}, "Hirshfeld_charge_e": -0.23, "Hirshfeld_spin": 0.2}], "angles_degrees": {"C–Pt–C": [87, 88, 145], "C–Pt–Cp": [76, 106, 163]}, "zero_point_energy_eV": 5.183, "atoms_Å": "Pt 0.000 0.000 0.000; C -1.951 2.143 0.752; C -1.531 3.403 0.360; C -0.198 3.615 0.861; C 0.192 2.479 1.553; C -0.867 1.491 1.466; H -2.924 1.690 0.542; H -2.092 4.102 -0.268; H 0.420 4.499 0.675; H 1.152 2.325 2.053; H -1.061 0.774 2.274; C 0.168 1.253 -1.633; H 1.021 0.990 -2.280; H 0.226 2.301 -1.302; H -0.770 1.098 -2.200; C 0.634 -1.527 -1.231; H 0.465 -2.516 -0.762; H 0.113 -1.522 -2.207; H 1.719 -1.441 -1.435; C 1.029 -0.905 1.560; H 1.886 -1.510 1.219; H 1.363 -0.172 2.312; H 0.289 -1.583 2.033"}}], "run_times": ["ωB97X-D3(BJ) relaxations of a neutral species, with its vibrations, and its single points in four functionals and with spin–orbit coupling, and its ions at that structure, its Hartree–Fock orbitals and its dipole in small fields, in PySCF (23 atoms): 1,201 s on 16 vCPUs (Intel Xeon).", "search over the ions' shapes, conformers and spins, with the learned potential OrbMol-v2, 5 runs (4 to 23 atoms): 24 to 235 s each on 4 vCPUs (AMD EPYC).", "ωB97X-D3(BJ) relaxations of a cation, with its vibrations, and its single points in four functionals and with spin–orbit coupling, in PySCF (23 atoms): 1,443 s on 16 vCPUs (AMD EPYC).", "ωB97X-D3(BJ) relaxations of an anion, with its vibrations, and its single points in four functionals and with spin–orbit coupling, in PySCF (23 atoms): 2,245 s on 16 vCPUs (AMD EPYC).", "ωB97X-D3(BJ) relaxations of a neutral species, with its vibrations, and its single points in four functionals and with spin–orbit coupling, and its ions at that structure, its Hartree–Fock orbitals and its dipole in small fields, in PySCF, 2 runs (13 to 19 atoms): 1,251 to 1,915 s each on 8 vCPUs (Intel Xeon).", "ωB97X-D3(BJ) relaxations of a cation, with its vibrations, and its single points in four functionals and with spin–orbit coupling, in PySCF, 2 runs (13 to 19 atoms): 232 to 1,006 s each on 8 vCPUs (AMD EPYC).", "ωB97X-D3(BJ) relaxations of an anion, with its vibrations, and its single points in four functionals and with spin–orbit coupling, in PySCF, 2 runs (13 to 19 atoms): 306 to 2,228 s each on 8 vCPUs (AMD EPYC).", "ωB97X-D3(BJ) relaxations of a neutral species, with its vibrations, and its single points in four functionals and with spin–orbit coupling, and its ions at that structure, its Hartree–Fock orbitals and its dipole in small fields, in PySCF, 2 runs (4 to 10 atoms): 35 to 519 s each on 4 vCPUs (AMD EPYC).", "ωB97X-D3(BJ) relaxations of a cation, with its vibrations, and its single points in four functionals and with spin–orbit coupling, in PySCF, 2 runs (4 to 10 atoms): 17 to 537 s each on 4 vCPUs (AMD EPYC).", "ωB97X-D3(BJ) relaxations of an anion, with its vibrations, and its single points in four functionals and with spin–orbit coupling, in PySCF, 2 runs (4 to 10 atoms): 29 to 441 s each on 4 vCPUs (AMD EPYC)."]}